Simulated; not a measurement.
{"property": "formation energy and charge levels of a defect in a 2D semiconductor or insulator", "host": "monolayer MoS₂ (2H) under 2% biaxial tension", "formula": "MoS2", "defect": "vanadium (V) on a site of Mo", "symbol": "V_Mo", "series": ["Atoms on a site of Mo, in monolayer MoS₂ under 2% biaxial tension, with what is put in changing", "V_Mo in monolayer MoS₂, with the biaxial strain changing"], "method": "Plane-wave PAW DFT in our DFT code, on a free-standing monolayer that repeats only in its plane, with no symmetry and no vibrations. r²SCAN+rVV10 made 60 rough relaxations in a cell of 48 sites at one k-point, from different sites, remade bonds, random moves and net spins, and from the lowest neutral shapes among 120 relaxations in the learned potential PET-MAD and in another. r²SCAN+rVV10 relaxed the lowest few at each charge in the main cell of 108 sites at Γ, and HSE06, which has no dispersion here, relaxed the lowest few of those, and each charge's shape at the next. r²SCAN+rVV10 also tried HSE06's lowest. rev-vdW-DF2 relaxed only r²SCAN+rVV10's lowest, or failing that HSE06's. Each of these three functionals has its own lattice, which is strained and held. Forces were brought under 0.025 eV/Å. The charges from −2 to +2 were tried. The screened hybrid is a single point on HSE06's structure. It is r²SCAN with a share of exact exchange that follows the sheet's calculated screening, from 6% at short range to 100% at long range. Spin–orbit coupling is only in the values that name it, which are single points with any moment along the normal. Each listed charge's lowest state in the main cell was tested by our DFT code's search for lower electronic states. A charged cell is corrected to a lone defect by our own form of the dielectric-slab correction (after Komsa and others, Phys. Rev. X 4, 031044), with r²SCAN+rVV10's static polarisabilities and the far atoms' potentials.", "lab_check_and_known_error": "This kind missed its lab check for levels, sites and ionisation energies, and passed it for the type of doping. The levels were measured by tunnelling in Mo and W dichalcogenides on substrates, while these sheets are free, and are themselves uncertain by 0.1 to 0.35 eV. With spin–orbit shifts added, HSE06's one-electron levels missed 21 measured depths by 0.30 eV on average (14% of the gap, against a mark of 10%), mostly by being shallower, and ordered 87% of clearly different pairs rightly. Its charge transition levels missed 12 by 0.29 eV (15%), the screened hybrid's by 0.27 (14%), and both ordered only 55% rightly. HSE06 had the measured type of doping in 24 of 26 cases, and the site, shape or spin in 10 of 14, some of them measured on thicker crystals, and two hosts' ionisation energies missed by 3% on average. Before doubtful measurements were set aside those were 25 of 29, 10 of 15 and, for three hosts, 6%. No formation energy was checked against a measurement. In r²SCAN+rVV10, and mostly in Mo and W dichalcogenides, a cell about twice as large moved formation energies and levels by 0.02 eV on average (under 1% of the mean energy or gap), though a shallow carrier's can move by 0.2. In that functional VASP repeated 49 formation energies to 0.02 eV on average (0.7% of their mean size), and 99 levels to under 0.01 eV (0.3% of the gap). In 59 cases from across this kind, a search with three times the starts found an HSE06 state that was over 0.1 eV lower (4% of a typical gap) at 10 of 195 charges, by up to 0.85 eV, though at none in a Mo or W dichalcogenide.", "definitions": "A defect counts as named while its guests stay near their sites and no other atom leaves its own by most of a bond. Other defects of the same atoms, such as swaps, weren't searched in full. Charge transition levels are thermodynamic, between the lowest shapes and spins found at each charge, and include the weakly screened energy of charging a sheet in vacuum. Of the band gaps, only the screened hybrid's and G₀W₀'s have that energy too, so a level just beyond another method's edge (a negative depth) can be inside a free sheet's gap. The screened hybrid's depths can be a few tenths of an eV too large, as its gap is mostly wider than G₀W₀'s and lacks spin–orbit coupling. A substrate or a dielectric would narrow the gap, and make donors and acceptors shallower. A carrier spreads over the cell if its mean weight on the outer half of the atoms is over 60% of that on all. A charge that is only such a carrier isn't counted, and a method that doesn't hold a charge has no value for its levels. A defect that is positive at mid-gap acts as a donor, and one that is negative as an acceptor, while a neutral one may still be a deep trap. There two charges are given where a level lies within 0.1 eV, and a neutral defect's spread carrier counts as given up. The screening length is 2π times the in-plane polarisability. One-electron levels are Kohn–Sham eigenvalues above that method's valence band, aligned by the far atoms with no charge correction. They're among the ten bands on either side of the last filled one, less those that spread over the cell. Without spin or spin–orbit coupling each holds two electrons. HSE06's solid reservoirs have r²SCAN+rVV10's cells, which are scaled to its own minimum unless they hold layers, chains or molecules. In a limit that is rich in one of the host's elements, the monolayer sets the other's, and no further compound is considered. A method in which the monolayer is unstable against its elements has no such limits. Heights count from the bent sheet, and nearest atoms are in Å from the defect's middle, with z along the normal. Moments are Hirshfeld's. A small v is a vacancy.", "notes": ["HSE06 suits metals poorly, so its formation energies that rest on metallic vanadium are less sure, though the levels don't rest on that. In HSE06, r²SCAN+rVV10 and rev-vdW-DF2 that metal has a cohesion of about 3.5, 4.9 and 5.6 eV an atom.", "At the charge +2, r²SCAN+rVV10 didn't hold a further hole at the defect.", "At the charge -2, r²SCAN+rVV10 didn't hold a further electron at the defect.", "In the screened hybrid the charge +1 is stable over less than 0.15 eV, which is within the method's error."], "host_values": {"lattice_constants_Å": {"HSE06": [3.213], "r²SCAN+rVV10": [3.236], "rev-vdW-DF2": [3.233]}, "bonds_in_HSE06_Å": {"Mo–S": [2.4]}, "band_gap_eV": {"HSE06": 1.75, "screened hybrid": 2.24, "r²SCAN+rVV10": 1.29, "rev-vdW-DF2": 1.31, "r²SCAN+rVV10 with spin–orbit coupling": 1.29}, "valence_band_from_the_vacuum_eV": {"HSE06": -6.28, "screened hybrid": -6.51, "r²SCAN+rVV10": -6.02, "rev-vdW-DF2": -6.06, "r²SCAN+rVV10 with spin–orbit coupling": -6.01}, "static_screening_length_in_r²SCAN+rVV10_Å": 43.9, "formation_energy_eV_per_formula_unit": {"HSE06": -2.88, "r²SCAN+rVV10": -2.74, "rev-vdW-DF2": -2.64}}, "formation_energy_when_neutral_eV": {"from non-magnetic bcc V and bcc Mo": {"HSE06": 0.18, "r²SCAN+rVV10": 0.09, "rev-vdW-DF2": 0.19}, "on the two limits": "They are lower bounds, since a guest's own compounds with the host's elements may form first, which can raise them by several eV.", "Mo-rich, with V from non-magnetic bcc V": {"HSE06": 0.18, "r²SCAN+rVV10": 0.09, "rev-vdW-DF2": 0.19}, "S-rich, with V from non-magnetic bcc V": {"HSE06": -2.7, "r²SCAN+rVV10": -2.64, "rev-vdW-DF2": -2.45}}, "charge_with_the_Fermi_level_at_mid_gap": {"HSE06": "-1", "screened hybrid": "-1", "r²SCAN+rVV10": "-1", "rev-vdW-DF2": "-1"}, "charges_stable_within_the_gap": {"HSE06": [0, -1], "screened hybrid": [1, 0, -1]}, "charge_transition_levels": [{"transition": "(+1/0)", "caution": "Some of these results are doubtful; see the notes after them.", "from_the_vacuum_eV": {"HSE06": -6.58, "screened hybrid": -6.5, "r²SCAN+rVV10": -6.3, "rev-vdW-DF2": -6.32, "r²SCAN+rVV10 with spin–orbit coupling": -6.29}, "above_the_valence_band_eV": {"HSE06": -0.31, "screened hybrid": 0.01, "r²SCAN+rVV10": -0.28, "rev-vdW-DF2": -0.26, "r²SCAN+rVV10 with spin–orbit coupling": -0.28}, "below_the_conduction_band_eV": {"HSE06": 2.06, "screened hybrid": 2.23, "r²SCAN+rVV10": 1.57, "rev-vdW-DF2": 1.58, "r²SCAN+rVV10 with spin–orbit coupling": 1.57}, "notes_on_the_results": {"caution": ["At the charge +1 the carrier is lower when spread over the cell in HSE06, where a higher state that holds it is counted."]}}, {"transition": "(0/-1)", "from_the_vacuum_eV": {"HSE06": -5.57, "screened hybrid": -5.56, "r²SCAN+rVV10": -5.49, "rev-vdW-DF2": -5.55, "r²SCAN+rVV10 with spin–orbit coupling": -5.49}, "above_the_valence_band_eV": {"HSE06": 0.71, "screened hybrid": 0.94, "r²SCAN+rVV10": 0.53, "rev-vdW-DF2": 0.5, "r²SCAN+rVV10 with spin–orbit coupling": 0.53}, "below_the_conduction_band_eV": {"HSE06": 1.05, "screened hybrid": 1.29, "r²SCAN+rVV10": 0.77, "rev-vdW-DF2": 0.81, "r²SCAN+rVV10 with spin–orbit coupling": 0.76}}], "agreement_of_the_methods": "HSE06, r²SCAN+rVV10 and rev-vdW-DF2 agree on the sign of the formation energy from the elements, and span 0.10 eV, or 53% of the largest. HSE06, screened hybrid, r²SCAN+rVV10 and rev-vdW-DF2 agree on its charge at mid-gap. From the vacuum, the 4 functionals' (+1/0) levels span 0.28 eV, or 16% of HSE06's gap. From the vacuum, the 4 functionals' (0/-1) levels span 0.08 eV, or 5% of HSE06's gap.", "states": [{"charge": 1, "method": "HSE06", "net_spin_μB": 0, "structure": "One V lies on a site of Mo, with 6 S at 2.35 Å and 6 Mo at 3.23 Å.", "one_electron_levels_in_the_gap_eV": {"HSE06": ["0.24: empty, 52% on Mo, 37% on S, 11% on V"], "r²SCAN+rVV10 with spin–orbit coupling": ["0.11 (×2): empty"]}, "charge_correction_eV": 0.71, "nearest_atoms": ["V 0.00 0.00 0.00", "S 0.00 1.83 -1.48", "S 1.58 -0.91 -1.47", "S -1.58 -0.91 -1.48", "S 1.58 -0.91 1.49", "S 0.00 1.83 1.49", "S -1.59 -0.91 1.48", "Mo 1.61 -2.79 0.01", "Mo 3.22 0.00 0.01", "Mo 1.61 2.80 0.01", "Mo -1.62 -2.79 0.00", "Mo -1.61 2.80 0.00", "Mo -3.23 0.00 0.00"]}, {"charge": 0, "method": "HSE06", "net_spin_μB": 1, "structure": "One V lies on a site of Mo, with 6 S at 2.37 Å and 6 Mo at 3.23 Å.", "largest_moments_μB": ["V 0.64", "Mo 0.05", "Mo 0.05", "Mo 0.05"], "Bader_charges_e": ["V +1.49"], "one_electron_levels_in_the_gap_eV": {"HSE06": ["1.61: up, empty, 66% on Mo, 18% on S, 16% on V", "0.56: down, empty, 53% on Mo, 36% on S, 11% on V"], "r²SCAN+rVV10 with spin–orbit coupling": ["0.20: empty"]}, "nearest_atoms": ["V 0.00 0.00 0.00", "S 0.00 1.84 1.49", "S 1.59 -0.92 1.49", "S 1.59 -0.92 -1.49", "S -1.59 -0.92 1.49", "S 0.00 1.84 -1.49", "S -1.60 -0.92 -1.49", "Mo 1.62 -2.79 0.00", "Mo 3.23 -0.01 0.00", "Mo 1.61 2.80 0.00", "Mo -1.62 -2.79 0.00", "Mo -1.61 2.80 0.00", "Mo -3.23 -0.01 0.00"]}, {"charge": -1, "method": "HSE06", "net_spin_μB": 0, "structure": "One V lies on a site of Mo, with 6 S at 2.35 Å and 6 Mo at 3.21 Å.", "Bader_charges_e": ["V +1.49"], "one_electron_levels_in_the_gap_eV": {"HSE06": ["0.15: filled, 51% on Mo, 37% on S, 12% on V"], "r²SCAN+rVV10 with spin–orbit coupling": ["0.16 (×2): filled"]}, "charge_correction_eV": 0.74, "nearest_atoms": ["V 0.00 0.00 0.00", "S 0.00 1.81 1.50", "S 0.00 1.81 -1.50", "S 1.57 -0.90 -1.50", "S -1.57 -0.90 1.50", "S -1.56 -0.90 -1.50", "S 1.57 -0.90 1.50", "Mo -1.61 2.78 0.00", "Mo 1.60 -2.78 0.00", "Mo 1.61 2.78 0.00", "Mo 3.21 0.00 0.00", "Mo -3.21 0.00 0.00", "Mo -1.60 -2.78 0.00"]}], "run_times": ["r²SCAN+rVV10 single point in our DFT code (48 atoms): 21 s on 4 vCPUs (Intel Xeon).", "r²SCAN+rVV10 rough relaxations of the search, up to eight in turn, in our DFT code, 14 runs (48 atoms): 50 to 2,037 s each on 4 vCPUs (AMD EPYC, Intel Xeon).", "relaxations with a learned potential, and not DFT (48 atoms): 8 s on one shared H100.", "relaxations with the learned potential PET-MAD, and not DFT (48 atoms): 129 s on 16 vCPUs (AMD EPYC).", "r²SCAN+rVV10 single point in our DFT code, 5 runs (108 atoms): 28 to 196 s each on 16 vCPUs (AMD EPYC, Intel Xeon).", "r²SCAN+rVV10 relaxation in our DFT code, 7 runs (108 atoms): 75 to 440 s each on 16 vCPUs (AMD EPYC, Intel Xeon).", "HSE06 single point in our DFT code (108 atoms): 9 s on one H200.", "HSE06 relaxation in our DFT code, 3 runs (108 atoms): 13 to 24 s each on one H100.", "HSE06 search for a lower electronic state in our DFT code, 3 runs (108 atoms): 43 to 82 s each on one H100.", "r²SCAN+rVV10 search for a lower electronic state in our DFT code, 3 runs (108 atoms): 322 to 514 s each on 16 vCPUs (AMD EPYC 9755, Intel Xeon).", "screened hybrid single point in our DFT code (108 atoms): 485 s on 16 vCPUs (AMD EPYC).", "screened hybrid single point with a search for a lower electronic state in our DFT code, 3 runs (108 atoms): 39 to 97 s each on one H100.", "rev-vdW-DF2 single point in our DFT code (108 atoms): 69 s on 16 vCPUs (Intel Xeon).", "rev-vdW-DF2 relaxation with a search for a lower electronic state in our DFT code, 3 runs (108 atoms): 70 to 239 s each on 16 vCPUs (Intel Xeon).", "r²SCAN+rVV10 spin–orbit single point in our DFT code (108 atoms): 188 s on 32 vCPUs (Intel Xeon).", "r²SCAN+rVV10 spin–orbit single point with a search for a lower electronic state in our DFT code, 3 runs (108 atoms): 18 to 30 s each on one H100."]}